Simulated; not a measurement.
{"material": "amorphous Lu₀.₉Al₀.₁O₁.₅ on monolayer MoS₂", "family": "amorphous insulators on monolayer channels", "design": {"channel": "MoS2", "host": "Lu", "guest": "Al", "share": 0.1, "nitrogen": 0}, "what": "one periodic stack of amorphous Lu₀.₉Al₀.₁O₁.₅ and monolayer MoS₂, with two interfaces", "formula": "Al4Lu40Mo12H8O70S24", "method": "A stack is periodic, with one perfect trigonal prismatic sheet of 12 formula units between the two faces of a film of the insulator. The film was melted and quenched alone by the learned potential PET-MAD, with every mass set to 25 u, and four hydrogens on each face, which extra anions balance (two H₂O in an oxide). Restraints kept it within 21 Å, the anions apart, and each hydrogen on an anion near its face. That potential, with D3's dispersion, laid the sheet on the film and set the stack's height. Then r²SCAN+rVV10 relaxed its atoms for up to about eight steps at Γ, and r²SCAN at one other k-point lined up the sheet and the film's middle by the potentials at their atoms. The insulator's edges are medians over 6 cells of the glass alone, which PET-MAD quenched and r²SCAN relaxed. They are from PBE0 with 1/ε∞ of exact exchange, in one snapshot of PET-MAD's zero-point and 300 K vibrations. The sheet is cut from the 2H crystal, as r²SCAN+rVV10 relaxes that. Its edges are the free sheet's in HSE06, each moved as spin–orbit coupling moves r²SCAN's. The code is our DFT code, but for the crystal, the spin–orbit shifts and the glass's ε∞, which are VASP's.", "check_against_measurements": {"summary": "This method failed its check, against 20 barriers for holes by photoemission on MoS₂ and WS₂ of one or more layers. A change of insulator was 1.31 eV off (root mean square), where 0.5 was allowed and predicting no change gives 1.28. The values were 1.0 eV off, and the worst, one each of TiO₂ and ZnO, 2.5 eV. Three changes of channel on silica were 0.95 eV off, against 0.57. Six conduction edges by internal photoemission were from 0.4 eV too low to 1.4 eV too high. These figures are from before hydrogen was tethered to the anions in the melt. The channel's gap, which the barrier for electrons subtracts, is unchecked, as are the density, the permittivity and the bonds.", "properties": {}}, "caveats": ["The barriers rest on the dipoles of the film's faces, which the potential and the assumed amount of hydrogen set, and the standard errors leave that out. The potential feels no long-range field, and nothing keeps a film unpolarised. So a stack's barriers are for the film's middle, between faces whose own can differ by 2 eV. An insulator that is grown on a sheet may meet it quite differently, and its screening of the sheet's gap isn't included.", "A stack has a gap if r²SCAN gives it over 0.3 eV at its one k-point. The others are averaged in, and the mean is unsound if they are the majority.", "By our own rule, a cell is partly crystallised if its cations' strongest Bragg peak is over half a perfect crystal's. Glassy ones have 0.15 to 0.4 of it, and some lie between.", "The hybrid's gaps of these glasses can miss those of real films by about 2 eV either way. Silica's is 9.9 eV against a measured 8.9 (Afanas'ev and Stesmans, 2000).", "The quick quench leaves defects in some films, such as molecules of water, or silicon with under four anions."], "this_stack": {"electron_barrier_ev": 3.106, "hole_barrier_ev": 0.528, "r2scan_gap_at_one_k_point_ev": 1.315}, "mean_of_all_stacks": {"electron_barrier_ev": 3.189, "hole_barrier_ev": 0.446, "percent_with_a_gap": 100.0}, "partly_crystallised": false, "strongest_bragg_peak_of_the_cations": 0.32, "closest_pair_across_without_hydrogen": {"atoms": "S–O", "angstrom": 2.83}, "hydrogens_on_no_anion": 0, "oxygens_with_two_or_more_hydrogens": 1, "quench_ps": 15.6, "structure_from_learned_potential": {"lattice_angstrom": [[11.0, 0.0, 0.0], [-5.5, 9.526, 0.0], [0.0, 0.0, 23.569]], "sites_fractional": [["Mo", 0.1715, 0.6429, 0.0572], ["S", 0.8374, 0.3071, 0.9907], ["S", 0.8378, 0.3101, 0.1227], ["Mo", 0.3394, 0.9758, 0.0585], ["S", 0.0063, 0.6453, 0.9907], ["S", 0.0046, 0.6419, 0.1231], ["Mo", 0.1718, 0.1435, 0.0601], ["S", 0.8375, 0.8097, 0.9925], ["S", 0.8396, 0.8097, 0.1249], ["Mo", 0.3382, 0.4757, 0.0596], ["S", 0.0068, 0.1421, 0.9932], ["S", 0.0052, 0.1445, 0.1251], ["Mo", 0.5071, 0.809, 0.0596], ["S", 0.1734, 0.4758, 0.9921], ["S", 0.1673, 0.4759, 0.1224], ["Mo", 0.507, 0.3094, 0.0588], ["S", 0.1716, 0.9791, 0.9941], ["S", 0.1717, 0.9743, 0.1245], ["Mo", 0.6735, 0.6422, 0.0592], ["S", 0.3383, 0.3092, 0.9937], ["S", 0.3406, 0.3103, 0.1253], ["Mo", 0.8393, 0.9765, 0.0591], ["S", 0.5056, 0.6398, 0.9949], ["S", 0.5066, 0.6427, 0.1254], ["Mo", 0.672, 0.1423, 0.0577], ["S", 0.342, 0.8091, 0.9935], ["S", 0.3378, 0.808, 0.1243], ["Mo", 0.8385, 0.4761, 0.0566], ["S", 0.5049, 0.1423, 0.992], ["S", 0.5066, 0.1418, 0.124], ["Mo", 0.0043, 0.809, 0.0581], ["S", 0.6708, 0.4763, 0.9921], ["S", 0.6745, 0.4759, 0.1243], ["Mo", 0.0037, 0.308, 0.0574], ["S", 0.673, 0.9755, 0.993], ["S", 0.673, 0.9784, 0.125], ["Al", 0.1235, 0.9592, 0.6758], ["Lu", 0.9619, 0.3045, 0.3356], ["O", 0.361, 0.6136, 0.3671], ["Lu", 0.7156, 0.6753, 0.3192], ["O", 0.1135, 0.0361, 0.429], ["O", 0.8527, 0.6256, 0.258], ["O", 0.5924, 0.6678, 0.6627], ["O", 0.5503, 0.9521, 0.67], ["O", 0.1515, 0.3028, 0.7909], ["O", 0.2837, 0.4413, 0.4527], ["O", 0.8182, 0.1829, 0.5777], ["Lu", 0.2508, 0.3355, 0.7124], ["O", 0.5704, 0.7542, 0.2812], ["O", 0.5297, 0.8256, 0.7718], ["Lu", 0.8687, 0.9305, 0.4144], ["O", 0.2914, 0.6822, 0.4865], ["O", 0.3015, 0.4835, 0.235], ["Lu", 0.8217, 0.7846, 0.645], ["O", 0.2685, 0.9331, 0.6673], ["O", 0.8623, 0.5293, 0.4857], ["Lu", 0.7292, 0.9003, 0.8371], ["Lu", 0.6289, 0.3301, 0.3149], ["O", 0.2343, 0.7246, 0.7985], ["Lu", 0.4908, 0.7579, 0.432], ["O", 0.4617, 0.3765, 0.7103], ["O", 0.2031, 0.116, 0.7176], ["Lu", 0.3358, 0.6614, 0.2837], ["O", 0.4661, 0.4568, 0.5617], ["O", 0.2595, 0.2828, 0.3401], ["O", 0.6587, 0.2395, 0.6964], ["O", 0.502, 0.2393, 0.2467], ["Lu", 0.6226, 0.133, 0.6136], ["O", 0.6858, 0.9481, 0.4279], ["Lu", 0.0503, 0.7056, 0.3104], ["O", 0.4207, 0.8985, 0.4061], ["Lu", 0.833, 0.4482, 0.7282], ["Lu", 0.5897, 0.4658, 0.6363], ["O", 0.8822, 0.7724, 0.4665], ["Lu", 0.0751, 0.9537, 0.5181], ["Lu", 0.2923, 0.8283, 0.5449], ["O", 0.5387, 0.4635, 0.3116], ["O", 0.7679, 0.6311, 0.5748], ["O", 0.9709, 0.1413, 0.3794], ["O", 0.5164, 0.95, 0.558], ["Lu", 0.317, 0.5217, 0.5349], ["O", 0.0966, 0.7255, 0.4084], ["Lu", 0.6157, 0.0934, 0.4005], ["Lu", 0.527, 0.6327, 0.7505], ["O", 0.5508, 0.721, 0.5182], ["O", 0.7723, 0.579, 0.6866], ["O", 0.7632, 0.9187, 0.5979], ["O", 0.6637, 0.0656, 0.8423], ["O", 0.1922, 0.1889, 0.5346], ["Lu", 0.0953, 0.4874, 0.6293], ["Lu", 0.7157, 0.0019, 0.5178], ["Lu", 0.4238, 0.4441, 0.3889], ["O", 0.9294, 0.0567, 0.5004], ["Al", 0.8869, 0.7437, 0.7772], ["O", 0.8696, 0.2963, 0.7773], ["Lu", 0.6465, 0.5929, 0.4946], ["O", 0.1673, 0.9317, 0.3275], ["Lu", 0.4363, 0.9019, 0.841], ["O", 0.2625, 0.8922, 0.8862], ["O", 0.0957, 0.3021, 0.6546], ["Lu", 0.6815, 0.0788, 0.7479], ["O", 0.2148, 0.1118, 0.2437], ["Lu", 0.4038, 0.2426, 0.5266], ["O", 0.0345, 0.4813, 0.8646], ["Lu", 0.0324, 0.068, 0.7926], ["O", 0.7513, 0.2376, 0.337], ["O", 0.4123, 0.5031, 0.832], ["Lu", 0.1724, 0.5719, 0.4126], ["O", 0.0446, 0.5381, 0.7066], ["Lu", 0.0805, 0.076, 0.316], ["O", 0.8334, 0.0081, 0.7576], ["O", 0.3087, 0.5588, 0.7225], ["Lu", 0.1033, 0.2331, 0.4532], ["O", 0.8867, 0.876, 0.3314], ["O", 0.9141, 0.4725, 0.5893], ["O", 0.3018, 0.6654, 0.6045], ["Lu", 0.3594, 0.3249, 0.2565], ["O", 0.9721, 0.8461, 0.7148], ["Lu", 0.12, 0.4873, 0.7819], ["O", 0.9231, 0.0856, 0.865], ["Lu", 0.0013, 0.1524, 0.5893], ["O", 0.0369, 0.9717, 0.6138], ["O", 0.5174, 0.7717, 0.8804], ["O", 0.0027, 0.3701, 0.4295], ["O", 0.9965, 0.1961, 0.267], ["Al", 0.9111, 0.6107, 0.5546], ["Lu", 0.8887, 0.3482, 0.5096], ["Lu", 0.4227, 0.1525, 0.7047], ["O", 0.5146, 0.3818, 0.457], ["O", 0.901, 0.5972, 0.7957], ["Lu", 0.5416, 0.795, 0.6114], ["O", 0.2963, 0.0082, 0.5023], ["O", 0.8326, 0.5828, 0.364], ["O", 0.7217, 0.7225, 0.7929], ["Lu", 0.3451, 0.8108, 0.7177], ["O", 0.0996, 0.5362, 0.3224], ["O", 0.6929, 0.1777, 0.4807], ["O", 0.4417, 0.0168, 0.7647], ["Lu", 0.8782, 0.2505, 0.8621], ["Lu", 0.2696, 0.9689, 0.4069], ["Al", 0.9172, 0.6512, 0.4288], ["O", 0.073, 0.7639, 0.5534], ["O", 0.4984, 0.2344, 0.6072], ["O", 0.0065, 0.8666, 0.8278], ["Lu", 0.0703, 0.7012, 0.8552], ["O", 0.2634, 0.8001, 0.2638], ["O", 0.0915, 0.375, 0.5439], ["Lu", 0.3389, 0.0261, 0.2695], ["O", 0.6207, 0.6609, 0.4071], ["O", 0.4597, 0.1382, 0.3563], ["H", 0.2367, 0.4596, 0.2037], ["H", 0.995, 0.1964, 0.2264], ["H", 0.6241, 0.8309, 0.2557], ["H", 0.8504, 0.6316, 0.2174], ["H", 0.514, 0.7602, 0.921], ["H", 0.4239, 0.573, 0.8604], ["H", 0.315, 0.4239, 0.8308], ["H", 0.2547, 0.9592, 0.9097]]}, "structure_after_r2scan": {"lattice_angstrom": [[11.0, 0.0, 0.0], [-5.5, 9.526, 0.0], [0.0, 0.0, 23.569]], "sites_fractional": [["Mo", 0.1672, 0.6115, 0.0584], ["S", 0.8326, 0.2769, 0.9917], ["S", 0.8345, 0.2792, 0.1247], ["Mo", 0.3336, 0.9443, 0.0609], ["S", 0.0018, 0.6159, 0.9923], ["S", 0.001, 0.6102, 0.1253], ["Mo", 0.1676, 0.1124, 0.0626], ["S", 0.8345, 0.7793, 0.9939], ["S", 0.8334, 0.778, 0.1268], ["Mo", 0.3336, 0.4451, 0.0599], ["S", 0.0033, 0.1096, 0.9942], ["S", 1.0, 0.1136, 0.1271], ["Mo", 0.5014, 0.7777, 0.0603], ["S", 0.1683, 0.4447, 0.992], ["S", 0.1635, 0.4436, 0.1237], ["Mo", 0.5015, 0.2783, 0.0607], ["S", 0.1672, 0.948, 0.9963], ["S", 0.1674, 0.944, 0.1282], ["Mo", 0.6679, 0.6111, 0.06], ["S", 0.3332, 0.2766, 0.9948], ["S", 0.3365, 0.2819, 0.1272], ["Mo", 0.8353, 0.9458, 0.0607], ["S", 0.5011, 0.6098, 0.9943], ["S", 0.501, 0.6107, 0.1264], ["Mo", 0.6666, 0.1112, 0.0595], ["S", 0.3355, 0.7799, 0.994], ["S", 0.3332, 0.7751, 0.1262], ["Mo", 0.8344, 0.4457, 0.0582], ["S", 0.4984, 0.1103, 0.9939], ["S", 0.5012, 0.1108, 0.1268], ["Mo", 0.001, 0.7793, 0.0607], ["S", 0.6657, 0.4442, 0.9932], ["S", 0.6699, 0.4451, 0.1262], ["Mo", 0.0002, 0.2772, 0.0581], ["S", 0.6698, 0.9456, 0.9943], ["S", 0.6673, 0.9457, 0.1266], ["Al", 0.1232, 0.9681, 0.6767], ["Lu", 0.9662, 0.3174, 0.3354], ["O", 0.3666, 0.6255, 0.3657], ["Lu", 0.72, 0.6859, 0.3169], ["O", 0.1142, 0.0463, 0.4264], ["O", 0.8601, 0.6409, 0.2559], ["O", 0.5929, 0.6781, 0.6632], ["O", 0.5492, 0.96, 0.6711], ["O", 0.149, 0.3089, 0.7927], ["O", 0.2848, 0.4513, 0.4509], ["O", 0.819, 0.1938, 0.5767], ["Lu", 0.2491, 0.3423, 0.7134], ["O", 0.5698, 0.7527, 0.2735], ["O", 0.5304, 0.833, 0.7737], ["Lu", 0.8685, 0.9384, 0.4124], ["O", 0.2963, 0.6946, 0.4857], ["O", 0.2945, 0.4866, 0.2311], ["Lu", 0.8233, 0.7948, 0.6445], ["O", 0.2681, 0.9419, 0.669], ["O", 0.8664, 0.5415, 0.485], ["Lu", 0.7261, 0.9051, 0.838], ["Lu", 0.6307, 0.3366, 0.3113], ["O", 0.2342, 0.7298, 0.7992], ["Lu", 0.4953, 0.7706, 0.4308], ["O", 0.4607, 0.3849, 0.7106], ["O", 0.2018, 0.123, 0.7198], ["Lu", 0.3354, 0.6671, 0.2819], ["O", 0.4691, 0.469, 0.5608], ["O", 0.2653, 0.2949, 0.338], ["O", 0.6574, 0.2466, 0.6978], ["O", 0.5074, 0.2483, 0.2418], ["Lu", 0.625, 0.1436, 0.6141], ["O", 0.6894, 0.9619, 0.4261], ["Lu", 0.0528, 0.7158, 0.3102], ["O", 0.4248, 0.911, 0.4039], ["Lu", 0.834, 0.4578, 0.7267], ["Lu", 0.5883, 0.475, 0.6361], ["O", 0.8869, 0.7845, 0.4657], ["Lu", 0.0762, 0.963, 0.5173], ["Lu", 0.2948, 0.8384, 0.5447], ["O", 0.5433, 0.4731, 0.3091], ["O", 0.7706, 0.6424, 0.5744], ["O", 0.973, 0.1521, 0.3771], ["O", 0.5181, 0.962, 0.5588], ["Lu", 0.3184, 0.5305, 0.5335], ["O", 0.1022, 0.7382, 0.4079], ["Lu", 0.6201, 0.1054, 0.3988], ["Lu", 0.5288, 0.6389, 0.7505], ["O", 0.5563, 0.7359, 0.5172], ["O", 0.7717, 0.5884, 0.6867], ["O", 0.7662, 0.9311, 0.5982], ["O", 0.6626, 0.0733, 0.844], ["O", 0.1939, 0.1986, 0.5339], ["Lu", 0.0964, 0.4963, 0.6278], ["Lu", 0.7163, 0.0121, 0.5168], ["Lu", 0.4287, 0.4563, 0.3879], ["O", 0.9303, 0.0649, 0.4997], ["Al", 0.8892, 0.7527, 0.7783], ["O", 0.8723, 0.3061, 0.7771], ["Lu", 0.6502, 0.6065, 0.4943], ["O", 0.1705, 0.9409, 0.3262], ["Lu", 0.4342, 0.9073, 0.8408], ["O", 0.2616, 0.8962, 0.8913], ["O", 0.0977, 0.3116, 0.654], ["Lu", 0.6791, 0.0853, 0.7484], ["O", 0.2194, 0.1195, 0.2418], ["Lu", 0.4053, 0.2531, 0.5264], ["O", 0.0339, 0.4873, 0.8668], ["Lu", 0.032, 0.0745, 0.7934], ["O", 0.7548, 0.2454, 0.333], ["O", 0.4184, 0.5108, 0.834], ["Lu", 0.1772, 0.5831, 0.4121], ["O", 0.0472, 0.5478, 0.7058], ["Lu", 0.0865, 0.0866, 0.3161], ["O", 0.8324, 0.0164, 0.7598], ["O", 0.3093, 0.5656, 0.7253], ["Lu", 0.1034, 0.2426, 0.4528], ["O", 0.887, 0.8907, 0.3276], ["O", 0.9138, 0.4818, 0.5891], ["O", 0.3034, 0.6754, 0.6048], ["Lu", 0.3616, 0.3345, 0.2555], ["O", 0.9711, 0.8567, 0.7162], ["Lu", 0.1174, 0.4924, 0.7815], ["O", 0.9213, 0.0882, 0.8677], ["Lu", 0.0005, 0.16, 0.5889], ["O", 0.0387, 0.9812, 0.6143], ["O", 0.5142, 0.7758, 0.8828], ["O", 0.0046, 0.382, 0.4277], ["O", 0.0284, 0.235, 0.2626], ["Al", 0.9135, 0.6212, 0.5545], ["Lu", 0.8898, 0.3592, 0.5083], ["Lu", 0.423, 0.1603, 0.7053], ["O", 0.5178, 0.3951, 0.4568], ["O", 0.9032, 0.6048, 0.7955], ["Lu", 0.5444, 0.8052, 0.6109], ["O", 0.2974, 0.0182, 0.5012], ["O", 0.8422, 0.6004, 0.3626], ["O", 0.7233, 0.7288, 0.7956], ["Lu", 0.3427, 0.8141, 0.7167], ["O", 0.1069, 0.5497, 0.3204], ["O", 0.6945, 0.1897, 0.4789], ["O", 0.4403, 0.0234, 0.7663], ["Lu", 0.878, 0.2545, 0.8609], ["Lu", 0.2722, 0.9788, 0.4066], ["Al", 0.9227, 0.6641, 0.4285], ["O", 0.0754, 0.7745, 0.5532], ["O", 0.4972, 0.2432, 0.608], ["O", 0.012, 0.8745, 0.829], ["Lu", 0.0708, 0.7034, 0.8553], ["O", 0.2702, 0.8113, 0.2608], ["O", 0.0923, 0.3845, 0.5423], ["Lu", 0.3448, 0.0348, 0.2695], ["O", 0.6285, 0.6754, 0.4049], ["O", 0.4628, 0.1493, 0.3528], ["H", 0.1939, 0.4227, 0.2279], ["H", 0.9778, 0.1943, 0.228], ["H", 0.6256, 0.8394, 0.2533], ["H", 0.8622, 0.6549, 0.2155], ["H", 0.5077, 0.7624, 0.9232], ["H", 0.4296, 0.5854, 0.8601], ["H", 0.3198, 0.4351, 0.8325], ["H", 0.2338, 0.9664, 0.8887]]}, "definitions": "The barrier for holes is the channel's valence edge less the insulator's, and that for electrons is the insulator's conduction edge less the channel's. By our own rule, the glass's valence edge passes over one filled level for every 20 anions, which in oxides usually puts it 0.2 to 0.7 eV under the highest, and with nitrogen can put it further. Its conduction edge passes over up to as many empty levels that are spread over fewer than ten atoms.", "run_times": ["r²SCAN and HSE06 on the channel in our DFT code, 2 runs (3 to 12 atoms): 8 to 30 s each on 16 vCPUs (AMD EPYC, Intel Xeon).", "melt, quench and vibrations of the glass with PET-MAD, 6 runs (100 atoms): 1,459 to 2,030 s each on 4 vCPUs (AMD EPYC, Intel Xeon).", "r²SCAN relaxation of the glass in our DFT code, 6 runs (100 atoms): 178 to 624 s each on 16 vCPUs (AMD EPYC, Intel Xeon).", "levels of the glass in our DFT code, once with HSE06 and twice with dielectric-dependent PBE0, 6 runs (100 atoms): 453 to 827 s each on 16 vCPUs (AMD EPYC, Intel Xeon).", "melt and quench of the film with PET-MAD, 16 runs (122 atoms): 729 to 2,105 s each on 4 vCPUs (AMD EPYC, Intel Xeon).", "relaxation of the sheet on the film with PET-MAD and D3, 16 runs (158 atoms): 280 to 616 s each on 4 vCPUs (AMD EPYC, Intel Xeon).", "r²SCAN+rVV10 relaxation of the stack in our DFT code, 16 runs (158 atoms): 95 to 241 s each on 16 vCPUs (AMD EPYC, Intel Xeon)."]}